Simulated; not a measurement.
{"fragment": "AlH2(EtCp)", "formula": "AlC7H11", "abbreviations": {"EtCp": "ethylcyclopentadienyl, C7H9"}, "face": "CoAl(110)", "about": "Part of a network of reactions for the thermal atomic layer deposition of CoAl on itself. The slab was cut from the crystal at rev-vdW-DF2's lattice (a = 2.839 Å), and is 6.2 Å thick, with its lowest 50% of atoms held and Al and Co outermost. It's the face that NiAl and RhAl have lowest in rev-vdW-DF2, and its surface energy is 5% above that of CoAl's own lowest, (210), at the middle of the film's range of chemical potentials. In rev-vdW-DF2's tests of this slab with Cl, CO and an adatom, a finer k-mesh than the energies' moved an energy of adsorption by up to 0.02 eV (0.8%), a wider cell (where the site was the same) by 0.006 eV (0.3%), and more held layers by 0.04 eV (1.9%), where the percentages are of those energies' mean size. The clean slab has no moment in rev-vdW-DF2, but r²SCAN+rVV10 has a magnetic state that is 41 meV an atom lower, which isn't used.", "method": "Plane-wave PAW DFT. rev-vdW-DF2 made the structures and vibrations, from starts that learned potentials proposed, and r²SCAN+rVV10, optB88-vdW and RPBE are single points on those structures. optB88-vdW is close kin to rev-vdW-DF2, so their agreement shows little, and RPBE has no dispersion, so it binds large fragments too weakly. A star marks what is adsorbed. Each fragment is alone in its cell on a clean face, where a film that grows is crowded and rough. Energies are electronic, with no zero-point energy unless they say so. The slab is Al32Co32, with its lowest 32 atoms held, in a cell of 0.91 nm² by 25 Å, with a dipole correction. Its k-mesh is 2×2 shifted for structures and 3×3 shifted for energies, which are extrapolated from a Gaussian smearing of 0.2 eV. Each energy had a search for lower electronic states. rev-vdW-DF2's also tested for a magnet, and the other methods have spin only where it found one. Free molecules and solids were relaxed in rev-vdW-DF2 too, in cells and meshes of their own, and each method has one cutoff for them and the slab. Atoms count as bonded within 1.22 times the sum of their covalent radii plus 0.1 Å, and hollows of different stacking aren't told apart. Wavenumbers are with the slab held still, so by the reduced mass the stretch of a bond to one of its atoms is too low, by up to about half where that atom is much the lighter.", "search": "The learned potential PET-MAD relaxed 112 starts, which were made by docking it at random sites. It then tried 96 changes to the lowest. Another learned potential relaxed 144 more starts. DFT relaxed 4 of the proposed structures.", "known_errors": ["Against 9 binding energies of H, O and small molecules on Ru, Rh and Ir, derived from measurements, the mean absolute error was 0.33 eV (29% of the mean size) in rev-vdW-DF2, 0.49 (43%) in r²SCAN+rVV10, 0.33 (29%) in optB88-vdW and 0.29 (25%) in RPBE. In rev-vdW-DF2, all of them were too strong. RPBE's error is mostly that of NH₃ and two alkanes, which it binds too weakly or not at all. In rev-vdW-DF2, 7 differences between them of over 0.2 eV (0.61 on average) were 25% off, and 100% had the right sign. So rev-vdW-DF2 missed our pass mark (0.2 eV and 25%, with differences under 50% off and 85% right in sign). Trends between faces are barely tested. No measured case had a halogen, a precursor or a large ligand, or was on Mo or a compound.", "In all 26 whole reactions that were checked against tabulated enthalpies (of metal halides, carbonyls and RuO₄), all four methods put the way from the gaseous precursor to the film too far uphill, by a mean 1.6 to 1.9 eV a molecule (47% to 57% of the mean size). Their spread doesn't show this error, and how it's shared among the steps is unknown.", "A random 75 early fragments were searched again, about three times as hard and from another seed. In rev-vdW-DF2 that found a state over 0.1 eV lower (3% of a mean formation energy) in 6 of them, by at most 0.8 eV. The larger ones among them had had about 50 to 65 starts on PET-MAD, where later ones have 112."], "first_starts_that_became_something_else_on_PET-MAD": {"Al(EtCp)* + 2 H*": 51, "AlH(EtCp)* + H*": 13, "AlH2* + (EtCp)*": 2, "AlH2(cyclo[C(CHCH3)CHCHCHCH])* + H*": 1}, "adsorption_energy_eV": {"reaction": "AlH2(EtCp)(g) → AlH2(EtCp)*", "rev-vdW-DF2": -3.94, "r²SCAN+rVV10": -4.6, "optB88-vdW": -3.64, "RPBE": -1.93, "range": "2.67 eV, 76% of their mean size (0.96 eV without RPBE)", "signs": "agree"}, "formation_energy_eV": {"reaction": "Al(solid) + 7 CH4(g) → AlH2(EtCp)* + 8.5 H2(g)", "rev-vdW-DF2": 3.78, "r²SCAN+rVV10": 4.12, "optB88-vdW": 3.9, "RPBE": 6.72, "range": "2.94 eV, 63% of their mean size (0.34 eV without RPBE)", "signs": "agree"}, "desorption": {"about": "Whole, by detailed balance with an ideal gas, assuming that every collision sticks with no barrier, on 15 sites a nm². It may react sooner. The adsorbate's atoms vibrate harmonically on a rigid slab, with imaginary modes and those under 50 cm⁻¹ raised to that, which understates the entropy of what is loosely bound.", "°C": [200, 300, 400], "rev-vdW-DF2_zero_point_change_on_adsorbing_eV": -0.04, "free_energy_of_adsorption_at_10_Pa_eV": {"rev-vdW-DF2": [-2.43, -2.11, -1.79], "r²SCAN+rVV10": [-3.09, -2.77, -2.45], "optB88-vdW": [-2.13, -1.8, -1.48], "RPBE": [-0.42, -0.1, 0.23]}, "log10_rate_constant_per_s": {"rev-vdW-DF2": [-22.0, -14.7, -9.6], "r²SCAN+rVV10": [-29.1, -20.5, -14.5], "optB88-vdW": [-18.8, -12.0, -7.3], "RPBE": [-0.6, 3.0, 5.5], "range": [28.5, 23.5, 20.0], "range_without_RPBE": [10.3, 8.5, 7.2]}}, "in_rev-vdW-DF2": {"bonded": "Al to 2 Al and 2 Co; C to 1 Co (×2); C to 1 Al and 1 Co (×2); C to 1 Al; H to 1 Co", "bonds_to_the_slab_Å": {"Al1–Co(s)": [2.4, 2.46], "Al1–Al(s)": [2.56, 2.93], "C9–Co(s)": [2.11], "C10–Co(s)": [2.09], "C10–Al(s)": [2.47], "C12–Co(s)": [2.08], "C12–Al(s)": [2.46], "C14–Co(s)": [2.06], "C16–Al(s)": [2.24], "H19–Co(s)": [1.54]}, "own_bonds_Å": {"C2–C6": 1.52, "C6–C9": 1.52, "C9–C10": 1.45, "C10–C12": 1.5, "C12–C14": 1.45, "Al1–C16": 2.21, "C9–C16": 1.53, "C14–C16": 1.52, "Al1–H18": 1.6, "Al1–H19": 1.95}, "bader_charge_e": -0.61, "bader_charges_e": {"Al1": 1.95, "C2": 0.02, "C6": 0.05, "C9": -0.15, "C10": -0.26, "C12": -0.26, "C14": -0.19, "C16": -0.71}, "work_function_eV": {"clean": 5.0, "with_it": 4.16}, "d_band_centre_of_the_bonded_atoms_when_clean_eV": -0.72, "largest_move_of_a_slab_atom_Å": 0.17, "wavenumbers_cm-1": "94 107 140 151 169 199 228 246 260 300 318 322 353 386 446 468 501 561 593 628 723 739 747 803 837 853 907 935 948 954 965 1012 1032 1044 1081 1147 1172 1238 1251 1278 1307 1331 1338 1376 1422 1429 1737 1827 2711 2853 2871 2900 2965 3011 3020 3028 3037", "poses_and_their_eV_above_it_on_the_structures_mesh": [["Al to 2 Al and 2 Co; C to 1 Co (×2); C to 1 Al and 1 Co (×2); C to 1 Al; H to 1 Co", 0.0], ["Al to 2 Al and 2 Co; C to 1 Al; C to 1 Al and 2 Co; H to 1 Co (×2); C to 1 Co", 0.4], ["Al to 2 Al and 2 Co; C to 1 Al; C to 1 Al and 2 Co; H to 1 Co (×2); C to 1 Co", 0.49]], "structure_Å": "Al1 0.00 0.00 1.78; C2 5.13 0.85 2.90; H3 5.30 1.64 3.64; H4 5.81 0.01 3.14; H5 5.47 1.27 1.92; C6 3.67 0.44 2.86; H7 3.37 0.14 3.88; H8 3.04 1.33 2.64; C9 3.27 -0.72 1.95; C10 4.12 -1.89 1.82; H11 5.10 -1.93 2.32; C12 3.26 -3.12 1.80; H13 3.60 -4.03 2.30; C14 1.88 -2.69 1.86; H15 1.14 -3.32 2.36; C16 1.83 -1.20 2.13; H17 1.53 -1.02 3.18; H18 -0.55 0.32 3.25; H19 1.08 1.56 1.36; Al(s) -1.80 1.39 -0.07; Al(s) 1.49 -0.96 -0.07; Co(s) 0.66 1.42 -0.12; Co(s) -0.99 -0.93 -0.20; Co(s) 3.96 -0.94 -0.03; Al(s) 4.84 -3.28 -0.09; Co(s) 2.35 -3.26 -0.07"}, "doubts": ["Some of these results are doubtful; see the notes after them."], "notes_on_the_results": {"doubts": ["It has a ring that lies on the slab, and holds its Al by only one carbon, so it's well on the way to splitting.", "In DFT 1 of its 4 starts didn't stay whole, and the lowest of those became Al(EtCp)* + 2 H*, so this minimum may be a high and short-lived one, whose energy is no guide to how strongly the face binds it."]}, "run_times": ["a search for a fragment's poses with the learned potential PET-MAD (83 atoms): 1,829 s on 16 vCPUs (Intel Xeon).", "relaxations with a learned potential, and not DFT (83 atoms): 25 s on one shared H100.", "rev-vdW-DF2 relaxation of a slab, 5 runs (64 to 83 atoms): 17 to 691 s each on 16 vCPUs (AMD EPYC, Intel Xeon).", "rev-vdW-DF2 single point on a slab, with a search for lower electronic states, 3 runs (64 to 83 atoms): 11 to 359 s each on 16 vCPUs (AMD EPYC).", "r²SCAN+rVV10 single point on a slab, with a search for lower electronic states, 2 runs (64 to 83 atoms): 66 to 250 s each on 16 vCPUs (AMD EPYC, Intel Xeon).", "optB88-vdW single point on a slab, with a search for lower electronic states, 2 runs (64 to 83 atoms): 23 to 30 s each on 16 vCPUs (AMD EPYC).", "RPBE single point on a slab, with a search for lower electronic states, 2 runs (64 to 83 atoms): 18 to 27 s each on 16 vCPUs (AMD EPYC).", "rev-vdW-DF2 force constants of an adsorbate by finite differences in the DFT code, 4 runs (83 atoms): 185 to 977 s each on 16 vCPUs (AMD EPYC, Intel Xeon)."]}